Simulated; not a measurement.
{"formula": "C12H12N2O4", "space_group": "P-1", "property": "orbital make-up of the electronic states", "method": {"name": "r²SCAN+rVV10, with Löwdin's projections of the states", "program": "our DFT code", "known_error": "In our tests on 61 crystals, our DFT code and VASP agreed within 0.05 eV on a centre and 1 point on a share nine times in ten, but another choice of orbitals often changes a share by 10 to 60% of itself, and typically moves a centre by 0.1 eV, or by 0.3 for an early metal's d and 0.7 for a metal's p."}, "notes": ["Our DFT code projects the states on free atoms' orbitals, made orthogonal by Löwdin's method, and our own script averages over energy, so counts and shares are approximate.", "A shell's centre is the mean energy of the middle 80% of its filled states, over all its element's atoms, and its marks are the means around their 10% and 90% points. Its count includes its share of the bonds, so a formally empty shell has one too.", "Energies are from the valence-band top, and states are counted down to −12 eV. A shell may have gaps between its marks, so its centre is a mean and needn't be a level. Weight in a distant band can pull a mark far out, and the centre too.", "The shares of the highest filled and the lowest empty state are means over any states that are degenerate with them. Those within 0.3 eV can differ, since a flatter band nearby can outweigh that state.", "The rest of the states lies in shells that aren't named, such as most elements' outer s, or in no orbital, as between the atoms.", "The remaining notes are on the crystal's structure and ground state.", "In a crystal of molecules, the gap in r²SCAN+rVV10 was typically 35 to 45% narrower than by G₀W₀ in our tests."], "caution": "Some of these results are doubtful; see the notes after them.", "structure": {"cell": {"a": 6.908, "b": 8.915, "c": 9.662, "alpha": 74.6, "beta": 71.58, "gamma": 77.05}, "sites": [["C", "2i", 0.0491, 0.4341, 0.1867], ["C", "2i", 0.0704, 0.3123, 0.7063], ["C", "2i", 0.0696, 0.466, 0.7049], ["C", "2i", 0.2306, 0.0068, 0.1487], ["C", "2i", 0.247, 0.9742, 0.0128], ["C", "2i", 0.2794, 0.4094, 0.4922], ["C", "2i", 0.2867, 0.9322, 0.4022], ["C", "2i", 0.3147, 0.8948, 0.254], ["C", "2i", 0.3474, 0.8281, 0.9804], ["C", "2i", 0.3564, 0.7874, 0.8385], ["C", "2i", 0.4206, 0.7507, 0.2195], ["C", "2i", 0.4366, 0.7169, 0.0838], ["H", "2i", 0.0132, 0.775, 0.2112], ["H", "2i", 0.0545, 0.6137, 0.8498], ["H", "2i", 0.149, 0.3357, 0.2371], ["H", "2i", 0.1464, 0.5029, 0.0897], ["H", "2i", 0.1503, 0.1183, 0.1762], ["H", "2i", 0.1819, 0.0609, 0.931], ["H", "2i", 0.2261, 0.1782, 0.533], ["H", "2i", 0.2409, 0.637, 0.5363], ["H", "2i", 0.2908, 0.8674, 0.6498], ["H", "2i", 0.3876, 0.4164, 0.3826], ["H", "2i", 0.4918, 0.6652, 0.2992], ["H", "2i", 0.4853, 0.3964, 0.9412], ["O", "2i", 0.2485, 0.0733, 0.4109], ["O", "2i", 0.2803, 0.9043, 0.7453], ["O", "2i", 0.3031, 0.8159, 0.5107], ["O", "2i", 0.4236, 0.6544, 0.8145], ["N", "2i", 0.201, 0.2806, 0.5737], ["N", "2i", 0.2027, 0.5233, 0.5696]], "relaxed_in": "r²SCAN+rVV10", "starting_structure": "a measured one from the Crystallography Open Database"}, "values": {"filled_shells": {"C 2p": {"electrons_per_atom": 2.7, "centre_eV": -4.66, "lower_mark_eV": -9.2, "upper_mark_eV": -0.7}, "H 1s": {"electrons_per_atom": 0.6, "centre_eV": -5.94, "lower_mark_eV": -10.0, "upper_mark_eV": -3.0}, "O 2p": {"electrons_per_atom": 4.7, "centre_eV": -3.06, "lower_mark_eV": -7.4, "upper_mark_eV": -0.5}, "N 2p": {"electrons_per_atom": 3.6, "centre_eV": -6.03, "lower_mark_eV": -10.7, "upper_mark_eV": -2.1}}, "shares_within_0.3_eV_of_the_valence_band_top_percent": {"C 2p": 66, "O 2p": 28, "N 2p": 3, "H 1s": 3, "the rest": 1}, "shares_within_0.3_eV_of_the_conduction_band_bottom_percent": {"C 2p": 75, "O 2p": 21, "the rest": 4}, "shares_of_the_highest_filled_state_percent": {"C 2p": 82, "O 2p": 9, "H 1s": 4, "N 2p": 4, "the rest": 1}, "shares_of_the_lowest_empty_state_percent": {"C 2p": 74, "O 2p": 21, "the rest": 5}}, "ground_state": {"method": "r²SCAN+rVV10", "program": "our DFT code", "energy_above_hull_meV_per_atom": 160, "magnetic_order": "none"}, "notes_on_the_results": {"notes": ["What a shell has below the lowest energy that is counted, as in the 2s bands of N, O and F, is left out, so its count can be short. That limit may run through a band here, so the marks and centres of H 1s and N 2p may depend on it.", "The remaining notes are on the crystal's structure and ground state.", "Its volume ends 7% smaller than in the measured structure from which it began. The calculation leaves out thermal and zero-point expansion."]}, "run_times": {"this_property": ["Our DFT code, r²SCAN+rVV10 single point with density of states (60 atoms, 36 k-points, 441-point k-mesh for the density of states): 3.0 min on 16 vCPUs (Intel Xeon)."]}}